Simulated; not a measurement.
{"material": "amorphous SiO₂/largely crystalline HfO₂ with an oxide layer of 75% U and 25% Yb", "family": "dipole layers between amorphous silica and largely crystalline hafnia", "design": {"dopant": "U", "codopant": "Yb", "share": 25}, "added_cations_1e14_per_cm2": {"U": 5.44, "Yb": 1.81}, "method": "Learned potentials made this structure. NEP89 quenched the two films, and PET-MAD relaxed them, and then, with every mass set to 25 u, melted the middle of the stack at 5000 K, held it at 3200 K for 4.5 ps, cooled it to 1400 K in 9 ps and then to 100 K, and relaxed it. r²SCAN in VASP at 420 eV (PAW, Γ point, dipole correction) then relaxed it for up to 12 steps, towards 0.12 eV/Å. Atoms tagged 0 stayed where the potentials put them, and those tagged 2 moved as one body. A threshold shift is the vacuum step of a blank, which is the same stack with a layer of HfO₂, less this stack's. The learned potential is poor for open 4f shells, so it melted Lu in place of Yb, and only the DFT relaxation tells the two apart. There Yb is trivalent, with its 4f electrons held in the core, so their levels are left out of the gap. Our DFT code has no PAW file of Eu, Gd or Yb with 4f in the core, so VASP calculated these cells. The undoped ones are our DFT code's.", "check_against_measurements": "This method missed its check: for six elements, differences between mean shifts were 0.32 V off, where 0.25 was allowed and predicting no change gives 0.44. That supports a large change's direction, and not its size. The other quantities are unchecked. No measured shift was compared for U. No measured shift was compared for Yb.", "limits": "There is no silicon channel, gate metal or fixed charge, and the layer was put at the interface by hand. The potentials have no explicit long-range electrostatics. PET-MAD's energies favour large dipoles more than r²SCAN's do, so it probably exaggerates differences between layers. The slab's free faces can set its gap. The melt's height is fixed by an assumed volume for each oxide, which the added thickness mostly repeats.", "note": "This is one small glass. Its step scatters from glass to glass by 0.6 to 1.2 V, depending on the layer, so only the mean of many is a prediction. A state's shares are of its weight inside VASP's PAW spheres, and another division would give other shares.", "zero_of_the_shifts": "The blank only adds HfO₂ to HfO₂, which should shift nothing, yet its vacuum step lies 0.26 ± 0.05 V from that of the stack with no layer, for an unknown cause. So the zero of these shifts is unsure by about that much, and those from the blank were mostly more negative than the measured ones. This layer's mean shift is negative from the blank and positive from the stack with no layer, so the calculation doesn't show which way it moves a threshold.", "threshold_shift_of_all_cells_V": {"mean": -0.079, "standard_error": 0.065, "cells": 127, "mean_from_the_stack_with_no_layer": 0.186}, "r2SCAN": {"vacuum_step_hafnia_less_silica_eV": -0.452, "slab_gap_eV": 0.821, "highest_filled_state_shares": {"O": 0.93, "Si": 0.0, "Hf": 0.07, "U": 0.0, "Yb": 0.0}, "lowest_empty_state_shares": {"O": 0.01, "Si": 0.0, "Hf": 0.0, "U": 0.99, "Yb": 0.0}, "threshold_shift_V": -0.546, "largest_force_left_eV_per_angstrom": 0.261, "dopants": {"U": {"effective_coordination_number": 4.52, "oxygen_bond_angstrom": 2.017, "share_of_its_oxygens_on_Si": 0.3, "share_of_its_oxygens_on_Hf": 0.48}, "Yb": {"effective_coordination_number": 4.89, "oxygen_bond_angstrom": 2.167, "share_of_its_oxygens_on_Si": 0.3, "share_of_its_oxygens_on_Hf": 0.7}}, "Si_O_Si_bridges": 41, "oxygens_on_one_Si": 14, "O_O_bonds": 0}, "structure_from_the_learned_potentials": {"cell_angstrom": [10.5, 10.5, 30.0], "elements": "O O Si Si Si Si O Si O O O Si O O O O O O O O Si Si Si Si O O O O O O O Si O O O O O O Si O Si O O O Si Si Si Si O O Si Si Si O O O Si O O O O O O Si Si Si O O O O O O Hf O O O Hf O Hf O O Hf Hf O Hf O O O O Hf O Hf Hf O O O O O O O O O O O O O O O O Hf O O Hf Hf O Hf O O O O Hf Hf Hf O Hf Hf Hf Hf O O O O O O Hf O O O O Hf Hf O O Hf O O O O O U O O U O Yb O U O O U O O O U O O O Yb O U O O O", "tags": "01000011111001110101001001000010001001101101101111101111101100010011000011211122222122212221112211222121211111121222211212121221121122211211212111111111111111111111111111111", "positions_angstrom": [[1.488, 1.186, 6.846], [3.391, 1.412, 9.75], [5.208, 3.607, 6.19], [2.001, 6.512, 8.411], [0.108, 1.765, 7.54], [2.524, 10.424, 6.62], [1.367, 3.202, 10.481], [0.338, 9.821, 11.405], [7.65, 1.992, 13.254], [5.583, 0.637, 12.201], [9.509, 2.841, 11.601], [10.142, 4.735, 7.84], [2.964, 9.984, 8.139], [7.595, 7.563, 10.14], [4.774, 9.687, 10.153], [9.913, 9.978, 12.739], [0.076, 7.246, 5.046], [1.496, 8.744, 11.654], [6.92, 10.474, 6.058], [8.6, 6.305, 16.701], [5.449, 0.636, 6.392], [6.545, 5.991, 6.332], [9.091, 2.713, 13.183], [3.738, 6.014, 6.055], [5.057, 3.62, 7.806], [6.578, 4.311, 10.131], [7.717, 6.801, 5.576], [5.443, 2.107, 5.713], [2.614, 6.814, 5.222], [1.752, 9.341, 5.688], [2.186, 7.013, 9.896], [5.653, 4.68, 8.87], [9.348, 0.839, 7.031], [1.266, 7.563, 7.415], [7.243, 8.031, 14.887], [9.539, 5.99, 7.02], [3.376, 6.123, 7.64], [7.363, 10.093, 10.704], [10.258, 3.061, 10.171], [9.103, 8.836, 6.161], [7.316, 9.532, 15.486], [10.362, 1.765, 9.143], [10.342, 3.314, 7.06], [1.213, 0.69, 11.192], [1.216, 6.422, 13.989], [9.23, 7.217, 5.976], [6.228, 1.256, 13.553], [10.035, 0.045, 14.254], [4.152, 1.49, 16.716], [9.498, 4.231, 9.296], [2.275, 1.882, 10.85], [4.172, 0.146, 9.017], [5.906, 9.806, 11.343], [10.118, 1.694, 14.045], [1.232, 6.273, 12.358], [5.855, 8.442, 12.209], [2.197, 7.299, 11.484], [7.96, 9.428, 8.256], [1.479, 4.87, 14.506], [9.811, 9.318, 10.225], [6.523, 4.466, 5.764], [3.907, 4.44, 5.627], [3.986, 0.092, 5.873], [8.227, 9.042, 9.821], [1.427, 7.761, 5.798], [8.323, 10.082, 6.829], [9.312, 4.038, 14.079], [4.799, 5.849, 9.814], [5.176, 6.732, 5.865], [1.083, 5.178, 8.451], [6.45, 5.825, 7.982], [5.37, 0.556, 8.012], [7.539, 1.677, 20.826], [7.449, 6.103, 12.57], [7.562, 4.254, 23.131], [10.356, 6.98, 14.737], [5.934, 9.836, 18.82], [5.843, 2.93, 21.047], [7.562, 8.035, 24.51], [0.567, 6.788, 22.929], [4.062, 4.26, 23.141], [5.813, 5.37, 23.414], [4.06, 8.038, 24.516], [9.769, 3.979, 16.98], [5.812, 0.126, 23.423], [0.562, 4.259, 23.141], [9.312, 1.489, 24.903], [6.004, 5.715, 21.195], [2.311, 1.494, 24.91], [4.062, 2.79, 24.534], [5.812, 1.491, 24.901], [0.616, 6.865, 20.846], [7.683, 6.954, 20.839], [3.114, 2.446, 12.136], [2.312, 9.186, 24.947], [2.312, 3.938, 24.954], [5.475, 4.864, 17.684], [9.303, 5.556, 21.272], [9.308, 3.934, 24.952], [0.565, 9.513, 23.131], [4.054, 1.541, 22.947], [2.257, 9.666, 17.19], [2.311, 6.744, 24.894], [4.201, 0.493, 19.268], [7.561, 1.536, 22.945], [9.292, 2.889, 20.932], [4.716, 7.433, 15.94], [2.324, 2.788, 20.954], [0.516, 3.058, 19.236], [5.919, 4.449, 19.663], [4.127, 3.287, 19.232], [4.05, 6.789, 22.93], [0.89, 8.322, 16.308], [0.564, 8.036, 24.515], [5.814, 9.182, 24.942], [2.312, 0.132, 23.428], [7.562, 9.509, 23.124], [0.445, 5.574, 19.214], [2.056, 6.936, 17.182], [4.06, 9.513, 23.131], [2.498, 9.776, 19.282], [0.562, 2.789, 24.535], [4.147, 1.729, 20.857], [9.313, 6.739, 24.882], [0.562, 1.604, 20.808], [9.312, 5.37, 23.414], [2.312, 5.376, 23.419], [2.211, 4.287, 19.613], [9.3, 0.396, 21.274], [5.815, 3.936, 24.953], [4.053, 4.551, 15.379], [0.845, 1.659, 16.616], [5.81, 6.742, 24.881], [0.564, 1.541, 22.948], [7.562, 2.787, 24.531], [0.874, 9.999, 14.968], [5.844, 0.393, 21.276], [9.311, 9.179, 24.94], [2.398, 0.314, 21.229], [2.701, 0.529, 15.73], [9.314, 0.126, 23.424], [2.043, 5.429, 21.276], [7.56, 6.783, 22.927], [4.163, 3.386, 17.098], [10.056, 8.662, 17.594], [9.446, 8.035, 20.672], [2.308, 3.992, 17.405], [6.702, 4.992, 14.918], [4.867, 4.856, 12.551], [9.312, 4.283, 19.299], [4.311, 8.543, 18.65], [8.826, 10.132, 15.235], [3.711, 3.725, 13.623], [1.828, 8.178, 20.123], [4.308, 8.238, 13.891], [3.666, 7.24, 12.085], [6.173, 6.251, 11.221], [2.378, 2.459, 14.794], [3.622, 10.076, 14.382], [8.194, 6.032, 14.941], [6.752, 9.617, 17.004], [7.522, 3.194, 19.181], [6.396, 0.011, 14.564], [4.044, 6.722, 17.529], [7.581, 0.539, 19.177], [3.624, 5.877, 19.2], [2.313, 7.462, 14.523], [9.265, 9.63, 19.291], [0.664, 0.257, 19.314], [0.684, 3.346, 15.814], [5.213, 2.359, 14.129], [7.718, 5.661, 19.252], [6.988, 8.452, 19.744]]}, "structure_after_r2SCAN": {"cell_angstrom": [10.5, 10.5, 30.0], "elements": "O O Si Si Si Si O Si O O O Si O O O O O O O O Si Si Si Si O O O O O O O Si O O O O O O Si O Si O O O Si Si Si Si O O Si Si Si O O O Si O O O O O O Si Si Si O O O O O O Hf O O O Hf O Hf O O Hf Hf O Hf O O O O Hf O Hf Hf O O O O O O O O O O O O O O O O Hf O O Hf Hf O Hf O O O O Hf Hf Hf O Hf Hf Hf Hf O O O O O O Hf O O O O Hf Hf O O Hf O O O O O U O O U O Yb O U O O U O O O U O O O Yb O U O O O", "tags": "01000011111001110101001001000010001001101101101111101111101100010011000011211122222122212221112211222121211111121222211212121221121122211211212111111111111111111111111111111", "positions_angstrom": [[1.488, 1.186, 6.846], [3.406, 1.416, 9.737], [5.208, 3.607, 6.19], [2.001, 6.512, 8.411], [0.108, 1.765, 7.54], [2.524, 10.424, 6.62], [1.38, 3.172, 10.482], [0.378, 9.765, 11.39], [7.702, 1.919, 13.277], [5.631, 0.593, 12.238], [9.537, 2.742, 11.595], [10.142, 4.735, 7.84], [2.964, 9.984, 8.139], [7.589, 7.564, 10.106], [4.799, 9.697, 10.155], [9.92, 9.906, 12.701], [0.076, 7.246, 5.046], [1.531, 8.691, 11.685], [6.92, 10.474, 6.058], [8.575, 6.073, 16.465], [5.449, 0.636, 6.392], [6.545, 5.991, 6.332], [9.158, 2.598, 13.179], [3.738, 6.014, 6.055], [5.057, 3.62, 7.806], [6.624, 4.36, 10.128], [7.717, 6.801, 5.576], [5.443, 2.107, 5.713], [2.614, 6.814, 5.222], [1.752, 9.341, 5.688], [2.22, 7.072, 9.855], [5.653, 4.68, 8.87], [9.348, 0.839, 7.031], [1.266, 7.563, 7.415], [7.24, 7.957, 14.674], [9.539, 5.99, 7.02], [3.376, 6.123, 7.64], [7.408, 10.084, 10.705], [10.269, 3.032, 10.17], [9.103, 8.836, 6.161], [7.349, 9.39, 15.436], [10.372, 1.743, 9.142], [10.342, 3.314, 7.06], [1.255, 0.642, 11.191], [1.325, 6.216, 13.839], [9.23, 7.217, 5.976], [6.283, 1.198, 13.593], [10.084, -0.109, 14.241], [4.254, 1.162, 16.585], [9.516, 4.215, 9.308], [2.288, 1.855, 10.837], [4.172, 0.146, 9.017], [5.944, 9.803, 11.323], [10.181, 1.56, 14.049], [1.327, 6.158, 12.212], [5.937, 8.397, 12.141], [2.269, 7.277, 11.44], [7.96, 9.428, 8.256], [1.647, 4.652, 14.293], [9.851, 9.278, 10.198], [6.523, 4.466, 5.764], [3.907, 4.44, 5.627], [3.986, 0.092, 5.873], [8.261, 9.038, 9.804], [1.427, 7.761, 5.798], [8.323, 10.082, 6.829], [9.405, 3.941, 14.038], [4.752, 5.78, 9.787], [5.176, 6.732, 5.865], [1.083, 5.178, 8.451], [6.45, 5.825, 7.982], [5.37, 0.556, 8.012], [7.831, 1.176, 20.656], [7.555, 6.037, 12.434], [7.865, 3.72, 22.93], [10.49, 6.752, 14.624], [6.171, 9.414, 18.849], [6.115, 2.396, 20.807], [7.866, 7.501, 24.309], [0.87, 6.254, 22.728], [4.365, 3.726, 22.94], [6.116, 4.836, 23.213], [4.364, 7.504, 24.315], [9.935, 3.648, 16.891], [6.116, -0.408, 23.222], [0.866, 3.725, 22.939], [9.615, 0.955, 24.702], [6.304, 5.17, 20.984], [2.614, 0.96, 24.709], [4.365, 2.256, 24.333], [6.116, 0.957, 24.699], [0.905, 6.395, 20.673], [7.949, 6.45, 20.664], [3.176, 2.435, 12.101], [2.616, 8.652, 24.746], [2.615, 3.404, 24.752], [5.718, 4.439, 17.514], [9.598, 5.017, 21.073], [9.612, 3.4, 24.751], [0.868, 8.979, 22.929], [4.358, 1.007, 22.746], [2.472, 9.337, 17.017], [2.614, 6.21, 24.693], [4.43, 0.072, 19.084], [7.864, 1.002, 22.744], [9.574, 2.373, 20.792], [4.831, 7.291, 15.847], [2.613, 2.294, 20.775], [0.796, 2.598, 19.115], [6.23, 3.935, 19.452], [4.37, 2.866, 19.025], [4.353, 6.255, 22.729], [1.108, 8.024, 16.154], [0.867, 7.502, 24.314], [6.118, 8.648, 24.741], [2.616, -0.402, 23.227], [7.866, 8.975, 22.923], [0.736, 5.111, 19.052], [2.286, 6.582, 16.968], [4.364, 8.979, 22.93], [2.745, 9.341, 19.127], [0.865, 2.255, 24.334], [4.403, 1.264, 20.682], [9.617, 6.205, 24.681], [0.854, 1.099, 20.645], [9.615, 4.836, 23.213], [2.615, 4.842, 23.218], [2.481, 3.825, 19.467], [9.603, -0.114, 21.094], [6.118, 3.402, 24.752], [4.123, 4.453, 15.343], [0.976, 1.388, 16.478], [6.114, 6.208, 24.68], [0.867, 1.007, 22.747], [7.865, 2.253, 24.33], [0.93, 9.777, 14.89], [6.133, -0.154, 21.016], [9.614, 8.645, 24.739], [2.675, -0.185, 21.036], [2.77, 0.281, 15.632], [9.617, -0.408, 23.222], [2.336, 4.948, 21.09], [7.864, 6.249, 22.726], [4.347, 3.036, 16.936], [10.248, 8.213, 17.414], [9.711, 7.486, 20.486], [2.48, 3.626, 17.246], [6.692, 5.024, 14.76], [4.975, 4.871, 12.532], [9.603, 3.808, 19.218], [4.538, 8.099, 18.552], [8.866, 9.989, 15.204], [3.792, 3.694, 13.57], [2.05, 7.726, 19.914], [4.437, 8.086, 13.849], [3.769, 7.191, 11.979], [6.168, 6.279, 11.171], [2.523, 2.29, 14.717], [3.668, 9.904, 14.22], [8.266, 5.968, 14.673], [6.82, 9.314, 16.951], [7.839, 2.696, 19.028], [6.437, -0.015, 14.63], [4.259, 6.374, 17.369], [7.885, 0.042, 19.032], [3.807, 5.452, 18.966], [2.449, 7.235, 14.369], [9.535, 9.128, 19.161], [0.925, -0.201, 19.137], [0.848, 3.116, 15.714], [5.275, 2.341, 14.156], [8.026, 5.165, 19.063], [7.235, 7.944, 19.622]]}, "run_times": ["melt and quench of 2 cells with the learned potential PET-MAD, 64 runs (173 atoms): 2,969 to 5,810 s each on 4 vCPUs (AMD EPYC, Intel Xeon).", "r²SCAN relaxation in VASP, 127 runs (173 atoms): 1,730 to 6,597 s each on 16 vCPUs (AMD EPYC, Intel Xeon).", "HSE06 single point in VASP, 4 runs (173 atoms): 1,782 to 3,195 s each on 16 vCPUs (AMD EPYC, Intel Xeon).", "r²SCAN relaxation in VASP, with no result as it passed its time limit: 24,004 s on 16 vCPUs (Intel Xeon)."]}